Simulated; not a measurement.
{"formula": "Sr2Si", "space_group": "Pnma", "property": "point defect", "of": {"defect": "Na on Sr's site", "site": ["Sr", "4c", 0.1506, 0.25, 0.5785]}, "method": {"name": "HSE06 supercell at one k-point, with the atoms held where r²SCAN left them after a search in PBEsol, and corrected for its size", "program": "VASP 6.6.1, with our DFT code for the band gap and the permittivities, and pydefect 0.10.1 for the correction", "known_error": "Only two deep acceptors' levels were checked, which were 0.06 and 0.13 eV deeper than measured."}, "notes": ["Charges from +1 to −1 were calculated, in a supercell of 48 atoms whose images lie 12.6 Å apart. There, at one mean-value k-point, away from Γ, VASP relaxed eleven defect structures with PBEsol, and then, with r²SCAN, the best at each charge that the defect held. A relaxation stops, often at its first step in the second functional, once it is predicted to gain under 4 meV more in the first or 8 meV in the second, and that gain is counted. One that runs out of steps may have up to 50 meV left. The size correction (after Kumagai and Oba) uses a static permittivity of 22 to 26 by axis. Of two sites it is on the one that is lowest at a charge of −1, by 0.07 eV in PBEsol. Its other charges were started only there, and on another site its levels may differ.", "Only the nearest neighbours are listed, so longer bonds may be left out.", "A shallow level's depth isn't the hybrid's own, since the model takes its mass and permittivity from the study in r²SCAN."], "caution": "Some of these results are doubtful; see the notes after them.", "values": {"host_band_gap_eV": 0.82, "stable_charges": [0, -1], "transition_levels": [{"charges": "0/-1", "above_valence_band_eV": 0.01, "below_conduction_band_eV": 0.81, "kind": "shallow acceptor"}]}, "structure": {"cell": {"a": 8.132, "b": 5.142, "c": 9.58}, "sites": [["Sr", "4c", 0.0187, 0.25, 0.1739], ["Sr", "4c", 0.1506, 0.25, 0.5785], ["Si", "4c", 0.2532, 0.25, 0.8985]], "relaxed_in": "r²SCAN", "starting_structure": "a measured one from the Crystallography Open Database"}, "ground_state": {"method": "r²SCAN", "program": "our DFT code", "energy_above_hull_meV_per_atom": 0, "magnetic_order": "none"}, "notes_on_the_results": {"notes": ["VASP then ran HSE06 on two of the defect's structures and on the perfect cell, with the atoms held. Those are the states that were stable in r²SCAN or might become so, and the hybrid hasn't tested any other charge. The valence-band top is the perfect cell's highest level, moved by r²SCAN's step from its k-point to the true top, and the gap of 0.8 eV is HSE06's by our DFT code.", "As the Fermi level rises through the gap, the defect's charge goes from 0 to −1. (0/−1) is shallow: no deeper state of its hole was found, and a hydrogen-like model with a calculated band mass of 0.5 free-electron masses binds it by roughly 0.011 eV. No positive state was found to be stable in the gap.", "Counting from the valence-band top, the study from r²SCAN's energies, in the same gap, has (0/−1) shallow, about 0.011 eV from the valence-band top by a hydrogen-like model.", "At a charge of −1, it has 4 Si at 3.21 to 3.26 Å and 8 Sr at 3.61 to 3.87 Å, where Sr had 4 Si at 3.18 to 3.24 Å and 8 Sr at 3.76 to 4.02 Å.", "In HSE06 some of the charge is in a band at a charge of 0, so that state is left out.", "These further numbers aren't settled. A state at a charge of 0 isn't counted, since some of the charge is in a band. If it is counted, then by HSE06's own states, at 0 and −1, (0/−1) lies 0.12 eV above the valence-band top. The energy of so spread a hole depends on the cell. At its one k-point, the perfect crystal's highest filled level lies 0.10 eV below the valence-band top, and the hole gains up to 0.08 eV by exchange with itself.", "The remaining notes are on the crystal's structure and ground state.", "At its size, the gap in r²SCAN is typically 20 to 40% too narrow, by our tests, and can be under half the real one."]}, "run_times": {"this_property": ["Our DFT code, r²SCAN single point (12 atoms, 24 k-points): 4 s on 4 vCPUs (Intel Xeon 6975P-C).", "Our DFT code, HSE06 single point with band energies (12 atoms, 54 k-points, bands at 3 k-points): 86 s on 32 vCPUs (AMD EPYC).", "Our DFT code, r²SCAN single point with band energies (12 atoms, 54 k-points, bands at 4 k-points): 6 s on 4 vCPUs (AMD EPYC 9R45).", "Our DFT code, r²SCAN DFPT Γ-point phonons, permittivity and Born charges with their ground state (12 atoms, 108 k-points, further k-points of its own for the field's response): 5.6 min on 4 vCPUs (Intel Xeon 6975P-C).", "pydefect, finite-size charge corrections, 11 runs: 2 to 3 s each on 4 vCPUs (AMD EPYC), summing to 28 s.", "Its runs, timed or not, include those on the perfect crystal, and the semilocal search for the defect's structures."]}}